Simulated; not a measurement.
{"formula": "C15H17FN2O2", "space_group": "P-1", "property": "refractive index and optical absorption", "method": {"name": "r²SCAN+rVV10 by independent particles, moved to HSE06's gap, without excitons, local fields, phonons or spin–orbit coupling", "program": "dft", "known_error": "In our tests on three crystals of molecules or rare-gas atoms the refractive index was 6 to 9% too high, partly because their relaxed cells are denser than the measured ones."}, "notes": ["Local fields, which are strong in a molecule or a molecular ion, would lower the index most along its bonds, and can halve the birefringence, though they hardly changed a carbonate's.", "The onsets rest on HSE06's gap, which is too narrow in such crystals, and leave out excitons, which lower a real edge and so take back much of that error, or reverse it. In our two tests, that gap lay 0.3 and 0.4 eV above the measured edge of absorption.", "Coordinates of k are in the reciprocal axes of the conventional cell.", "The remaining notes are on the crystal's structure and ground state.", "In a crystal of molecules, the gap in r²SCAN+rVV10 was typically 35 to 45% narrower than by G₀W₀ in our tests."], "structure": {"cell": {"a": 9.324, "b": 9.333, "c": 9.453, "alpha": 112.16, "beta": 92.31, "gamma": 117.78}, "sites": [["C", "2i", 0.0132, 0.1465, 0.4316], ["C", "2i", 0.0093, 0.7965, 0.9791], ["C", "2i", 0.0413, 0.6946, 0.3262], ["C", "2i", 0.0706, 0.2757, 0.5929], ["C", "2i", 0.1576, 0.9482, 0.6462], ["C", "2i", 0.172, 0.3383, 0.1121], ["C", "2i", 0.1583, 0.1436, 0.3878], ["C", "2i", 0.1666, 0.0316, 0.2369], ["C", "2i", 0.209, 0.7875, 0.4033], ["C", "2i", 0.2658, 0.9132, 0.5633], ["C", "2i", 0.2944, 0.2665, 0.5214], ["C", "2i", 0.3118, 0.7022, 0.7676], ["C", "2i", 0.3717, 0.6261, 0.8521], ["C", "2i", 0.4754, 0.7513, 0.0188], ["C", "2i", 0.4709, 0.3127, 0.5501], ["H", "2i", 0.0744, 0.7299, 0.9938], ["H", "2i", 0.0765, 0.8812, 0.922], ["H", "2i", 0.1777, 0.4236, 0.2318], ["H", "2i", 0.2039, 0.05, 0.768], ["H", "2i", 0.2389, 0.2711, 0.1216], ["H", "2i", 0.2362, 0.4237, 0.055], ["H", "2i", 0.2253, 0.7374, 0.8239], ["H", "2i", 0.25, 0.6117, 0.6425], ["H", "2i", 0.2942, 0.7638, 0.337], ["H", "2i", 0.3984, 0.9861, 0.6223], ["H", "2i", 0.402, 0.7984, 0.0892], ["H", "2i", 0.4205, 0.8279, 0.7809], ["H", "2i", 0.4167, 0.1286, 0.9789], ["H", "2i", 0.4435, 0.5549, 0.445], ["H", "2i", 0.4832, 0.2109, 0.4561], ["H", "2i", 0.5179, 0.6858, 0.0693], ["H", "2i", 0.51, 0.3222, 0.6653], ["O", "2i", 0.0129, 0.9124, 0.1341], ["O", "2i", 0.2939, 0.0395, 0.2012], ["N", "2i", 0.2412, 0.3476, 0.6415], ["N", "2i", 0.3451, 0.4645, 0.7966], ["F", "2i", 0.0125, 0.4226, 0.8295]], "relaxed_in": "r²SCAN+rVV10", "starting_structure": "a measured one from the Crystallography Open Database"}, "values": {"refractive_index_at_long_wavelengths": 1.75, "electronic_permittivity": 3.07, "refractive_index_at_589_nm": 1.8, "refractive_index_at_589_nm_by_polarisation": {"at 27° from b": 1.56, "at 34° from a": 1.9, "at 49° from c": 1.93}, "birefringence_at_long_wavelengths": 0.316, "birefringence_at_589_nm": 0.371, "abbe_number": 19, "onset_of_direct_absorption_at_1_per_μm_eV": 4.09, "onset_above_band_gap_eV": 0.04, "onset_of_direct_absorption_at_10_per_μm_eV": 4.11, "direct_absorption_at_589_nm_per_μm": 0, "efficiency_of_an_ideal_solar_cell_0.5_μm_thick_by_direct_absorption_percent": 0.0}, "ground_state": {"method": "r²SCAN+rVV10", "program": "dft", "energy_above_hull_meV_per_atom": 220, "magnetic_order": "none"}, "notes_on_the_results": {"notes": ["Every transition is moved up by 0.77 eV, which makes the least direct gap 4.09 eV, as in HSE06. The band gap in HSE06 is 4.05 eV, and without phonons nothing is absorbed between the two.", "The transition across r²SCAN+rVV10's least direct gap, at the zone-boundary point k = (0.5, −0.5, 0), is allowed: its Kane energy 2|p|²/m is 1.06 eV, as a mean over polarisations. That is summed over the 2 transitions within about 0.03 eV of the lowest.", "Some polarisation reaches 1 per μm at 4.09 eV, and at 4.62 eV all of them do, a spread of 0.53 eV. The first polarisation lies at 42° from c and the last at 8° from b, 82° apart.", "Up to 11 eV, the mean ε₂, smoothed by 0.1 eV, has peaks of 2.5 at 4.3 eV, 3.5 at 5.1 eV and 2.2 at 7.1 eV.", "The remaining notes are on the crystal's structure and ground state.", "Its volume ends 9% smaller than in the measured structure from which it began. The calculation leaves out thermal and zero-point expansion."]}, "run_times": {"this_property": ["HSE06 single point with band energies (74 atoms, 12 k-points, bands at 7 k-points): 50 s on 32 vCPUs (Intel Xeon).", "r²SCAN+rVV10 single point with independent-particle optics (74 atoms, 3×3×3 k-mesh, 272 bands, k·p interpolation between the k-points): 82 s on 16 vCPUs (Intel Xeon).", "r²SCAN+rVV10 single point with independent-particle optics (74 atoms, 3×3×3 k-mesh, 1 k-point for the optics, 100 empty bands): 33 s on 16 vCPUs (Intel Xeon).", "Together these used 57 vCPU-minutes."]}}